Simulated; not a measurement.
{"formula": "ScCoZn", "space_group": "Imma", "property": "relaxed structure and formation energy", "method": {"name": "r²SCAN", "program": "dft", "known_error": "On magnetic metals in our tests, it missed measured formation enthalpies by 0.08 eV per atom and volumes by 2% on average. Its competing phases and elements may have used any of our builds. Put on one zero, their energies agreed within 0.13 meV per atom in nine of ten, but about one magnetic run in fifty ended in another state."}, "notes": ["A learned potential took the relaxation's first steps, and DFT finished it. No distortion of lower symmetry was looked for, except any that an order of spins or orbitals brings, so the crystal may be unstable against one.", "The hull is built from a list of measured and predicted phases of these elements, in the same method. Most of those were relaxed by a learned potential and then loosely by DFT, which in a few left the potential's cell as it was.", "In our tests the cohesive energies of 22 transition metals missed by 0.4 eV per atom on average, and a compound carries its elements' errors in proportion.", "The states at the Fermi level are averaged over about 0.1 eV.", "The formation energy is relative to hcp Sc (ferromagnetic in r²SCAN, unlike the real metal; the moments lower that metal by about 40 meV per Sc atom), ferromagnetic fcc Co (lower in r²SCAN than its usual form) and hcp Zn.", "Our list of phases has no other structure of this formula, so none was compared.", "r²SCAN puts the magnetic metals Cr, Fe and Co too low in energy beside many of their compounds, so one that has been made can seem unstable, most of all where that element is among its competing phases. In our tests, the formation energies of CoSb, Co₂P, Zr₂Co, HfCo₂, FeGe, FeSi and Cr₃Si lay about 0.1 to 0.2 eV per atom above measured ones, but those of Pt's alloys with Cr or Fe (CrPt₃, FePt, FePt₃ and Fe₃Pt) lay about as far below.", "r²SCAN can give a metal moments that are too large, or that the real one lacks, and can choose the wrong order."], "values": {"formation_energy_eV_per_atom": -0.294, "energy_above_hull_meV_per_atom": 47, "cohesive_energy_eV_per_atom": 3.7, "band_gap_eV": 0.0, "states_at_fermi_level_per_eV_per_atom": 0.65, "unenhanced_sommerfeld_coefficient_mJ_per_K2_per_mol_of_atoms": 1.53, "density_g_per_cm3": 6.22, "volume_Å3_per_atom": 15.07, "magnetic_order": "ferromagnetic", "kind_of_order_is_decided_in_this_method": true, "net_moment_μB_per_formula_unit": 1.18, "dimensions_of_bonding": 3, "is_polar": false, "nearest_neighbours_Å": {"Co–Co": 2.49, "Zn–Zn": 2.5, "Sc–Zn": 2.92}, "neighbours": {"Sc": "6 Zn (4 at 2.92 and 2 at 3.02 Å), 6 Co (4 at 2.95 and 2 at 2.96 Å) and 4 Sc (2 at 3.05 and 2 at 3.12 Å)", "Co": "2 Co at 2.49 Å, 4 Zn at 2.53 Å and 6 Sc (4 at 2.95 and 2 at 2.96 Å) [icosahedron]", "Zn": "2 Zn at 2.50 Å, 4 Co at 2.53 Å and 6 Sc (4 at 2.92 and 2 at 3.02 Å) [icosahedron]"}, "lowest_mixture_of_other_formulas": [{"formula": "ScCo2", "space_group": "Fd-3m", "share_of_atoms": 0.5, "formation_energy_eV_per_atom": -0.275, "structure_is_from": "the Materials Project"}, {"formula": "ScZn2", "space_group": "P6/mmm", "share_of_atoms": 0.5, "formation_energy_eV_per_atom": -0.407, "structure_is_by_analogy": true}], "energy_above_that_mixture_meV_per_atom": 47}, "structure": {"cell": {"a": 5.002, "b": 4.982, "c": 7.254}, "sites": [["Sc", "4e", 0, 0.25, 0.6295], ["Co", "4a", 0, 0, 0], ["Zn", "4c", 0.25, 0.25, 0.25]], "relaxed_in": "r²SCAN", "before_relaxation": {"source": "a calculated one from the Alexandria database", "space_group": "Imma", "cell": {"a": 5.071, "b": 5.209, "c": 6.801}, "sites": [["Sc", "4e", 0, 0.25, 0.6383], ["Co", "4a", 0, 0, 0], ["Zn", "4c", 0.25, 0.25, 0.25]]}}, "run_times": {"relaxation_and_ground_state": ["The learned potential PET-OMat, first guess at the structure, which DFT may not use (6 atoms): 14 s on 4 vCPUs (AMD EPYC).", "r²SCAN single point, 9 runs: from 9 s (6 atoms, 7×7×7 k-mesh, light settings) to 47 s (6 atoms, 10×10×10 k-mesh, spin-polarised) on 4 vCPUs (Intel Xeon), summing to 3.4 min.", "r²SCAN single point, 7 runs (spin-polarised): from 9 s (12 atoms, 192 k-points, light settings) to 20 s (24 atoms, 96 k-points, light settings) on 16 vCPUs, summing to 95 s.", "r²SCAN relaxation, 5 runs (spin-polarised): from 6 s (6 atoms, 432 k-points, 2 steps) to 46 s (24 atoms, 108 k-points, 7 steps) on 16 vCPUs (AMD EPYC), summing to 2.0 min.", "r²SCAN single point with band energies (6 atoms, 10×10×10 k-mesh, bands at 371 k-points, spin-polarised): 12 s on 16 vCPUs (AMD EPYC).", "Together these used 75 vCPU-minutes."]}}